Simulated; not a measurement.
{"formula": "Cs2SnBr2Cl2", "space_group": "I4/mmm", "property": "band gap", "method": {"name": "HSE06, without phonons or spin–orbit coupling, but for the values that name the coupling", "program": "dft", "known_error": "In our tests on 31 oxides and halides of Zn, Cd, Ga, In, Ge, Sn or Sb, HSE06's gap was nearly always narrower than the measured one, by 0.55 eV on average."}, "notes": ["The change that spin–orbit coupling makes to the gap is from HSE06 made self-consistent with it.", "If this is a halide perovskite, its gap with the coupling is far too narrow: in our tests by 0.5 eV with germanium, and in static cubic cells by 1.1 to 2.1 with tin and 1.5 with lead.", "Coordinates of k are in the reciprocal axes of the conventional cell."], "values": {"band_gap_eV": 2.0, "gap_type": "direct", "valence_top_at": "zone-boundary point k = (0.5, 0.5, 0)", "conduction_bottom_at": "zone-boundary point k = (0.5, 0.5, 0)", "least_direct_gap_eV": 2.0, "band_gap_with_spin_orbit_eV": 1.82, "least_direct_gap_with_spin_orbit_eV": 1.82}, "structure": {"cell": {"a": 5.502, "c": 17.894}, "sites": [["Cs", "4e", 0, 0, 0.3637], ["Sn", "2a", 0, 0, 0], ["Br", "4e", 0, 0, 0.165], ["Cl", "4c", 0, 0.5, 0]], "relaxed_in": "r²SCAN+rVV10", "starting_structure": "a calculated one, made by putting other elements into a structure from the Materials Project or the Crystallography Open Database and relaxing it with the learned potential PET-OMat"}, "ground_state": {"method": "r²SCAN+rVV10", "program": "dft", "energy_above_hull_meV_per_atom": 7, "band_gap_eV": 1.6, "band_gap_with_spin_orbit_eV": 1.43, "magnetic_order": "none"}, "run_times": {"this_property": ["HSE06 single point with band energies, 2 runs (7 atoms, bands at 1 k-point): 9 s (3×3×3 k-mesh) and 10 s (32 k-points) on 16 vCPUs (AMD EPYC).", "HSE06+SOC single point with band energies (7 atoms, 3×3×3 k-mesh, bands at 1 k-point): 32 s on 16 vCPUs (AMD EPYC).", "Together these used 14 vCPU-minutes."]}}